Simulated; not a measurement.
{"material": "V₃B₂ on GaSb(001)", "family": "metallic compounds on III–V and II–VI semiconductors", "design": {"semiconductor": "GaSb", "face": "(001)", "contact": "V3B2"}, "name": "V₃B₂ on GaSb(001)", "semiconductor": "GaSb", "semiconductor_face": "(001)", "contact": "V3B2", "contact_structure": "relaxed from COD 1510850", "contact_space_group": "P4/mbm", "spin": "none, so any magnetic order is left out", "terminating_element": null, "segregated_element": null, "method": "Periodic cells of alternating semiconductor and contact, each with two interfaces and its own orientation of the contact, which takes the strain. The learned potential PET-MAD chose each cell's endings and arrangement. Our DFT code then relaxed all but the semiconductor's middle in r²SCAN (PAW, 480 eV). A barrier joins r²SCAN's Fermi level to the bulk's HSE06 band edges through the electrostatic potential in that middle, with spin–orbit coupling in the valence edge. It and the interface energy are means of the cell's two interfaces. The interface energy is against the bulk semiconductor and the strained contact, whose strain energy is the learned potential's, at the chemical potentials given, which are in the middle of any range that is left free, and against the pure element for any added atoms. That with no reservoir has each cell at the potentials that favour it least, of those that the two crystals allow. A relaxation has settled once its forces are under 0.12 eV/Å and the next step promises under 0.03 eV, or once they are under 0.35 eV/Å and two steps have gained under 0.03 eV.", "check_against_measurements": {"summary": "This method failed its comparison with measurements on such contacts. Against 47 published barriers of cleanly laid contacts on III–V crystals, nearly all pure metals and two on an antimony-covered face, it was 0.30 eV off (root mean square), and 0.19 eV too low on average. The difference between two contacts on one crystal was 0.22 eV off, which is worse than the 0.17 eV of predicting none, though the difference between two semiconductors under one metal did beat that. These compounds, the ordered alloys and interface energies are unchecked. So these values are this method's, and aren't known to be a real contact's.", "properties": {}}, "notes": ["every interface is clean and at 0 K; the search lets the outer 3 to 4 Å of each crystal mix, which for a reactive metal can take up most or all of the contact, as that may be only 11 Å thick", "the search is short and can miss the lowest arrangement, and the barriers have no image lowering or band bending", "the k-mesh is shifted to leave out the zone's centre, so states at a band's very edge aren't sampled; a negative barrier means that the Fermi level lies in the band, and its size is rough", "VASP supplied the band edges' small steps from the k-mesh to the true extrema, and the spin–orbit shift"], "caution": "Some of these results are doubtful; see the notes after them.", "electron_barrier_eV": 0.45, "hole_barrier_eV": 0.08, "hse06_band_gap_eV": 0.54, "interface_energy_J_per_m2": 1.89, "interface_energy_with_no_reservoir_J_per_m2": 2.73, "values_are": "means over the cells", "cells_without_a_result": 0, "barrier_standard_error_eV": 0.09, "barrier_standard_error_is": "from the difference between a cell's two interfaces", "chemical_potentials_against_the_elements_eV": {"Ga": -0.23, "Sb": -0.23, "V": -0.66, "B": -0.99}, "cells": [{"contact_face": "(210)", "contact_strains_percent": [2.0, -3.8], "area_angstrom2": 75.2, "formula": "B32Ga34Sb32V59", "electron_barrier_eV": 0.46, "hole_barrier_eV": 0.07, "interface_energy_J_per_m2": 1.93, "k_mesh": [4, 2, 1], "largest_force_eV_per_angstrom": 0.101, "relaxation_settled": true, "thickest_mixed_layer_angstrom": 0.2, "contact_atoms": 91, "contact_atoms_over_3.6_angstrom_from_the_semiconductors": 57, "structure_from_the_learned_potential": {"lattice_angstrom": [[4.336, 4.336, 0.0], [-8.672, 8.672, 0.0], [2.861, -0.841, 36.187]], "species": ["V", "V", "V", "V", "V", "V", "V", "V", "B", "B", "B", "B", "V", "V", "B", "B", "B", "B", "V", "V", "V", "V", "V", "V", "V", "V", "V", "V", "Ga", "Ga", "Ga", "Ga", "Sb", "Sb", "Ga", "Sb", "Sb", "Ga", "Ga", "Ga", "Ga", "Sb", "Sb", "Sb", "Sb", "Ga", "Ga", "Ga", "Ga", "Sb", "Sb", "Sb", "Sb", "Ga", "Ga", "Ga", "Ga", "Sb", "Sb", "Sb", "Sb", "Ga", "Ga", "Ga", "Ga", "Sb", "Sb", "Sb", "Sb", "Ga", "Ga", "Ga", "Ga", "Sb", "Sb", "Sb", "Sb", "Ga", "Ga", "Ga", "Ga", "Sb", "Sb", "Sb", "Sb", "Ga", "Ga", "Sb", "Ga", "Sb", "Sb", "V", "Sb", "Ga", "Ga", "V", "V", "V", "V", "V", "V", "V", "V", "V", "V", "B", "B", "B", "B", "V", "V", "B", "B", "B", "B", "V", "V", "V", "V", "V", "V", "V", "V", "V", "V", "B", "B", "B", "B", "V", "V", "B", "B", "B", "B", "V", "V", "V", "V", "V", "V", "V", "V", "V", "V", "B", "B", "B", "B", "V", "V", "B", "B", "B", "B", "V", "V"], "cartesian_positions_angstrom": [[-5.496, 7.0, -15.446], [-3.329, 9.169, -15.44], [-3.667, 11.674, -15.257], [-5.833, 9.504, -15.254], [0.328, 1.172, -15.175], [2.498, 3.339, -15.174], [-3.521, 5.024, -14.92], [-1.353, 7.194, -14.919], [-1.337, 5.004, -14.512], [0.836, 7.167, -14.509], [-3.497, 7.174, -14.344], [-1.326, 9.338, -14.345], [0.219, 3.449, -13.962], [2.379, 5.621, -13.934], [-2.487, 10.501, -13.807], [-4.659, 8.323, -13.773], [3.952, 4.05, -13.551], [1.792, 1.881, -13.54], [-6.801, 8.319, -13.156], [-4.648, 10.465, -13.117], [0.043, 5.762, -13.022], [-2.115, 3.629, -13.017], [-2.666, 8.523, -12.818], [-4.823, 6.322, -12.818], [-0.187, 8.175, -12.719], [-2.369, 6.037, -12.707], [-0.074, 1.58, -12.344], [2.114, 3.728, -12.292], [-4.219, 12.282, -11.291], [1.774, 6.256, -11.298], [-6.504, 10.12, -11.203], [-4.647, 8.37, -11.131], [-0.337, 3.97, -10.974], [-2.387, 10.483, -10.857], [-3.317, 4.876, -10.647], [-1.544, 7.311, -10.487], [2.789, 4.666, -9.503], [-5.196, 8.686, -8.602], [-4.29, 4.337, -8.458], [0.314, 4.27, -8.316], [-7.739, 8.592, -8.194], [0.036, 2.105, -6.85], [0.024, 6.516, -6.921], [-4.408, 6.566, -7.001], [-4.355, 10.737, -6.951], [-6.504, 6.504, -5.366], [2.168, 2.168, -5.366], [-2.168, 2.168, -5.366], [-2.168, 6.504, -5.366], [-6.504, 8.672, -3.833], [2.168, 4.336, -3.833], [-2.168, 4.336, -3.833], [-2.168, 8.672, -3.833], [-4.336, 4.336, -2.3], [-4.336, 8.672, -2.3], [0.0, 0.0, -2.3], [0.0, 4.336, -2.3], [-4.336, 6.504, -0.766], [-4.336, 10.84, -0.766], [0.0, 2.168, -0.766], [0.0, 6.504, -0.766], [-2.168, 2.168, 0.766], [-2.168, 6.504, 0.766], [-6.504, 6.504, 0.766], [2.168, 2.168, 0.766], [-2.168, 4.336, 2.3], [-2.168, 8.672, 2.3], [-6.504, 8.672, 2.3], [2.168, 4.336, 2.3], [0.0, 0.0, 3.833], [0.0, 4.336, 3.833], [-4.336, 4.336, 3.833], [-4.336, 8.672, 3.833], [0.0, 2.168, 5.366], [0.0, 6.504, 5.366], [-4.336, 6.504, 5.366], [-4.336, 10.84, 5.366], [-6.485, 6.439, 6.952], [2.185, 2.271, 6.856], [-2.189, 2.146, 6.926], [-2.178, 6.482, 6.961], [-6.246, 8.801, 8.37], [1.769, 4.301, 8.461], [-2.51, 8.635, 8.539], [-1.882, 4.258, 8.521], [-0.072, 0.239, 9.139], [-0.034, 8.457, 9.315], [-3.738, 11.372, 10.992], [-5.703, 9.218, 11.07], [-0.457, 6.263, 11.118], [-0.43, 1.884, 11.313], [-2.545, 3.986, 11.498], [-4.48, 5.868, 11.505], [1.855, 3.884, 11.65], [-2.401, 8.084, 11.795], [-0.512, 4.135, 12.816], [1.617, 6.225, 12.819], [-6.927, 8.281, 13.14], [-4.823, 10.415, 13.144], [-2.28, 10.154, 13.221], [-4.468, 7.957, 13.232], [1.458, 2.028, 13.406], [3.663, 4.216, 13.409], [-2.419, 5.956, 13.512], [-0.26, 8.126, 13.517], [-2.391, 3.763, 13.895], [-0.206, 5.924, 14.053], [-2.445, 8.135, 14.167], [-4.609, 5.961, 14.204], [1.355, 4.349, 14.405], [-0.817, 2.183, 14.411], [-3.61, 9.295, 14.754], [-5.78, 7.126, 14.766], [-7.951, 9.302, 14.916], [-5.788, 11.469, 14.917], [-3.601, 11.448, 15.328], [-5.765, 9.279, 15.334], [-0.935, 4.459, 15.615], [1.24, 6.635, 15.617], [-3.432, 4.792, 15.668], [-1.277, 6.973, 15.677], [-1.61, 9.467, 15.842], [-3.777, 7.298, 15.843], [3.233, 4.627, 16.196], [1.061, 2.457, 16.199], [-5.408, 11.095, 16.62], [-7.576, 8.926, 16.621], [1.056, 4.639, 16.696], [-1.112, 2.47, 16.701], [-3.866, 9.554, 17.051], [-6.035, 7.384, 17.054], [-0.114, 5.809, 17.267], [-2.281, 3.641, 17.269], [-2.318, 8.01, 17.449], [-4.484, 5.839, 17.446], [-0.118, 7.977, 17.833], [-2.286, 5.809, 17.832], [-3.959, 11.814, 18.247], [-6.127, 9.646, 18.248], [2.213, 3.477, 18.304], [0.045, 1.308, 18.306], [1.877, 5.982, 18.361], [-0.29, 3.814, 18.361], [-1.966, 9.824, 18.77], [-4.134, 7.656, 18.768], [-1.932, 7.624, 19.147], [-4.101, 5.457, 19.146], [-4.134, 9.824, 19.344], [-6.303, 7.657, 19.345], [-0.386, 6.077, 19.549], [-2.554, 3.909, 19.549], [-5.303, 10.992, 19.919], [-7.471, 8.824, 19.927], [1.157, 4.535, 19.979], [-1.011, 2.365, 19.981], [3.356, 4.498, 20.413], [1.189, 2.332, 20.412]]}, "structure_relaxed_in_r2scan": {"lattice_angstrom": [[4.336, 4.336, 0.0], [-8.672, 8.672, 0.0], [2.827, -0.839, 36.143]], "species": ["V", "V", "V", "V", "V", "V", "V", "V", "B", "B", "B", "B", "V", "V", "B", "B", "B", "B", "V", "V", "V", "V", "V", "V", "V", "V", "V", "V", "Ga", "Ga", "Ga", "Ga", "Sb", "Sb", "Ga", "Sb", "Sb", "Ga", "Ga", "Ga", "Ga", "Sb", "Sb", "Sb", "Sb", "Ga", "Ga", "Ga", "Ga", "Sb", "Sb", "Sb", "Sb", "Ga", "Ga", "Ga", "Ga", "Sb", "Sb", "Sb", "Sb", "Ga", "Ga", "Ga", "Ga", "Sb", "Sb", "Sb", "Sb", "Ga", "Ga", "Ga", "Ga", "Sb", "Sb", "Sb", "Sb", "Ga", "Ga", "Ga", "Ga", "Sb", "Sb", "Sb", "Sb", "Ga", "Ga", "Sb", "Ga", "Sb", "Sb", "V", "Sb", "Ga", "Ga", "V", "V", "V", "V", "V", "V", "V", "V", "V", "V", "B", "B", "B", "B", "V", "V", "B", "B", "B", "B", "V", "V", "V", "V", "V", "V", "V", "V", "V", "V", "B", "B", "B", "B", "V", "V", "B", "B", "B", "B", "V", "V", "V", "V", "V", "V", "V", "V", "V", "V", "B", "B", "B", "B", "V", "V", "B", "B", "B", "B", "V", "V"], "cartesian_positions_angstrom": [[-5.48, 6.992, -15.466], [-3.314, 9.162, -15.452], [-3.655, 11.669, -15.282], [-5.82, 9.498, -15.288], [0.336, 1.171, -15.2], [2.509, 3.342, -15.185], [-3.513, 5.016, -14.935], [-1.342, 7.189, -14.933], [-1.33, 5.004, -14.512], [0.842, 7.164, -14.507], [-3.485, 7.167, -14.361], [-1.314, 9.328, -14.356], [0.235, 3.439, -13.989], [2.398, 5.614, -13.958], [-2.475, 10.496, -13.838], [-4.649, 8.319, -13.818], [3.972, 4.044, -13.573], [1.81, 1.875, -13.579], [-6.79, 8.32, -13.213], [-4.631, 10.459, -13.17], [0.052, 5.756, -13.004], [-2.083, 3.616, -13.028], [-2.677, 8.538, -12.818], [-4.855, 6.354, -12.837], [-0.175, 8.184, -12.716], [-2.38, 6.041, -12.721], [-0.037, 1.584, -12.379], [2.121, 3.732, -12.319], [-4.21, 12.28, -11.345], [1.796, 6.296, -11.222], [-6.452, 10.107, -11.31], [-4.634, 8.358, -11.077], [-0.309, 3.94, -10.992], [-2.396, 10.493, -10.852], [-3.242, 4.796, -10.616], [-1.566, 7.317, -10.48], [2.812, 4.61, -9.527], [-5.228, 8.668, -8.602], [-4.096, 4.34, -8.399], [0.341, 4.243, -8.354], [-7.766, 8.606, -8.122], [0.03, 2.124, -6.832], [0.023, 6.486, -6.926], [-4.401, 6.574, -6.979], [-4.361, 10.712, -6.948], [-6.504, 6.504, -5.366], [2.168, 2.168, -5.366], [-2.168, 2.168, -5.366], [-2.168, 6.504, -5.366], [-6.504, 8.672, -3.833], [2.168, 4.336, -3.833], [-2.168, 4.336, -3.833], [-2.168, 8.672, -3.833], [-4.336, 4.336, -2.3], [-4.336, 8.672, -2.3], [0.0, 0.0, -2.3], [0.0, 4.336, -2.3], [-4.336, 6.504, -0.766], [-4.336, 10.84, -0.766], [0.0, 2.168, -0.766], [0.0, 6.504, -0.766], [-2.168, 2.168, 0.766], [-2.168, 6.504, 0.766], [-6.504, 6.504, 0.766], [2.168, 2.168, 0.766], [-2.168, 4.336, 2.3], [-2.168, 8.672, 2.3], [-6.504, 8.672, 2.3], [2.168, 4.336, 2.3], [0.0, 0.0, 3.833], [0.0, 4.336, 3.833], [-4.336, 4.336, 3.833], [-4.336, 8.672, 3.833], [0.0, 2.168, 5.366], [0.0, 6.504, 5.366], [-4.336, 6.504, 5.366], [-4.336, 10.84, 5.366], [-6.491, 6.455, 6.948], [2.185, 2.301, 6.848], [-2.189, 2.13, 6.93], [-2.18, 6.459, 6.949], [-6.205, 8.823, 8.348], [1.817, 4.295, 8.544], [-2.444, 8.63, 8.548], [-1.813, 4.254, 8.506], [-0.016, 0.283, 9.129], [0.04, 8.425, 9.27], [-3.703, 11.386, 10.952], [-5.74, 9.218, 10.985], [-0.482, 6.34, 11.161], [-0.444, 1.907, 11.253], [-2.566, 3.936, 11.42], [-4.448, 5.825, 11.521], [1.784, 3.846, 11.497], [-2.496, 8.142, 11.597], [-0.576, 4.126, 12.779], [1.623, 6.218, 12.78], [-6.934, 8.282, 13.089], [-4.845, 10.4, 13.08], [-2.274, 10.112, 13.166], [-4.45, 7.925, 13.19], [1.432, 2.015, 13.356], [3.635, 4.208, 13.308], [-2.407, 5.935, 13.496], [-0.273, 8.099, 13.502], [-2.409, 3.743, 13.899], [-0.214, 5.904, 14.018], [-2.458, 8.122, 14.128], [-4.62, 5.943, 14.159], [1.335, 4.331, 14.382], [-0.834, 2.167, 14.377], [-3.627, 9.289, 14.697], [-5.8, 7.111, 14.705], [-7.97, 9.281, 14.865], [-5.793, 11.452, 14.856], [-3.614, 11.433, 15.286], [-5.778, 9.267, 15.293], [-0.947, 4.445, 15.581], [1.23, 6.614, 15.578], [-3.449, 4.779, 15.63], [-1.29, 6.961, 15.642], [-1.626, 9.45, 15.794], [-3.788, 7.285, 15.794], [3.216, 4.611, 16.138], [1.048, 2.444, 16.142], [-5.424, 11.086, 16.564], [-7.594, 8.913, 16.569], [1.037, 4.63, 16.659], [-1.132, 2.461, 16.659], [-3.883, 9.544, 16.991], [-6.048, 7.372, 16.991], [-0.128, 5.795, 17.226], [-2.296, 3.627, 17.226], [-2.336, 8.001, 17.402], [-4.499, 5.825, 17.398], [-0.133, 7.965, 17.781], [-2.302, 5.801, 17.78], [-3.977, 11.808, 18.198], [-6.145, 9.638, 18.198], [2.194, 3.466, 18.254], [0.026, 1.298, 18.256], [1.86, 5.973, 18.311], [-0.308, 3.803, 18.312], [-1.983, 9.814, 18.71], [-4.149, 7.647, 18.712], [-1.95, 7.618, 19.09], [-4.118, 5.446, 19.089], [-4.156, 9.82, 19.282], [-6.325, 7.651, 19.28], [-0.403, 6.068, 19.5], [-2.571, 3.9, 19.502], [-5.319, 10.984, 19.858], [-7.488, 8.814, 19.864], [1.14, 4.525, 19.934], [-1.03, 2.354, 19.936], [3.336, 4.495, 20.37], [1.168, 2.326, 20.367]]}}, {"contact_face": "(110)", "contact_strains_percent": [2.0, -4.9], "area_angstrom2": 94.0, "formula": "B48Ga43Sb42V88", "electron_barrier_eV": 0.48, "hole_barrier_eV": 0.05, "interface_energy_J_per_m2": 1.73, "k_mesh": [4, 2, 1], "largest_force_eV_per_angstrom": 0.087, "relaxation_settled": true, "thickest_mixed_layer_angstrom": 0.0, "contact_atoms": 136, "contact_atoms_over_3.6_angstrom_from_the_semiconductors": 104, "structure_from_the_learned_potential": {"lattice_angstrom": [[4.336, 4.336, 0.0], [-13.008, 8.672, 0.0], [-5.34, 1.135, 39.631]], "species": ["B", "B", "B", "B", "B", "B", "B", "B", "V", "V", "V", "V", "V", "V", "V", "V", "B", "B", "B", "B", "V", "V", "V", "V", "V", "V", "V", "V", "V", "V", "V", "V", "V", "V", "V", "V", "Ga", "Ga", "Ga", "Sb", "Ga", "Sb", "Sb", "Sb", "Sb", "Sb", "Ga", "Ga", "Ga", "Ga", "Ga", "Sb", "Sb", "Sb", "Sb", "Sb", "Ga", "Ga", "Ga", "Ga", "Ga", "Sb", "Sb", "Sb", "Sb", "Sb", "Ga", "Ga", "Ga", "Ga", "Ga", "Sb", "Sb", "Sb", "Sb", "Sb", "Ga", "Ga", "Ga", "Ga", "Ga", "Sb", "Sb", "Sb", "Sb", "Sb", "Ga", "Ga", "Ga", "Ga", "Ga", "Sb", "Sb", "Sb", "Sb", "Sb", "Ga", "Ga", "Ga", "Ga", "Ga", "Sb", "Sb", "Sb", "Sb", "Sb", "Ga", "Ga", "Ga", "Ga", "Ga", "Sb", "Ga", "Sb", "Sb", "Sb", "Ga", "Sb", "Sb", "Ga", "Ga", "V", "V", "V", "V", "V", "V", "V", "V", "V", "V", "V", "V", "V", "V", "V", "V", "B", "B", "B", "B", "V", "V", "V", "V", "V", "V", "V", "V", "B", "B", "B", "B", "B", "B", "B", "B", "B", "B", "B", "B", "V", "V", "V", "V", "V", "V", "V", "V", "V", "V", "V", "V", "V", "V", "V", "V", "B", "B", "B", "B", "V", "V", "V", "V", "B", "B", "B", "B", "B", "B", "B", "B", "V", "V", "V", "V", "B", "B", "B", "B", "V", "V", "V", "V", "V", "V", "V", "V", "V", "V", "V", "V", "V", "V", "V", "V", "B", "B", "B", "B"], "cartesian_positions_angstrom": [[-7.715, 5.526, -15.004], [-9.73, 11.875, -14.986], [-5.544, 7.7, -14.994], [-2.14, 8.626, -14.99], [-4.303, 6.462, -14.987], [-11.898, 9.704, -14.976], [2.039, 4.442, -14.97], [-0.13, 2.273, -14.968], [-4.264, 4.247, -14.959], [-2.095, 6.415, -14.96], [-0.172, 4.486, -14.954], [-2.339, 2.318, -14.949], [-7.766, 7.74, -14.946], [-5.595, 9.912, -14.944], [-9.682, 9.658, -14.932], [-7.517, 11.824, -14.933], [-0.044, 6.541, -14.047], [-2.223, 4.364, -14.044], [-7.633, 9.77, -13.996], [-9.814, 7.619, -13.993], [-6.012, 6.002, -13.729], [1.579, 2.73, -13.709], [-3.844, 8.168, -13.706], [-0.588, 0.563, -13.697], [-8.381, 6.202, -12.875], [-9.057, 11.198, -12.851], [-6.195, 8.36, -12.826], [-1.469, 7.96, -12.816], [-11.238, 9.026, -12.802], [1.354, 5.116, -12.786], [-3.643, 5.816, -12.787], [-0.802, 2.942, -12.768], [-1.131, 5.447, -12.558], [-3.329, 3.316, -12.512], [-8.713, 8.69, -12.404], [-6.55, 10.833, -12.396], [-6.469, 6.35, -11.174], [-3.929, 8.632, -11.138], [3.934, 4.54, -11.116], [1.932, 2.449, -10.977], [0.028, 4.397, -10.487], [-4.603, 4.624, -10.402], [-2.205, 2.123, -10.365], [-2.182, 6.556, -10.371], [-10.585, 8.047, -10.18], [-6.759, 9.009, -10.17], [-4.386, 8.65, -8.638], [-12.919, 8.716, -8.623], [-8.706, 8.663, -8.366], [-0.83, 4.306, -8.205], [-3.368, 4.335, -7.999], [0.009, 2.123, -6.917], [-8.648, 6.441, -6.954], [-8.705, 10.904, -6.972], [-0.005, 6.477, -6.854], [-4.335, 6.578, -6.902], [-6.504, 10.84, -5.366], [-2.168, 6.504, -5.366], [-6.504, 6.504, -5.366], [2.168, 2.168, -5.366], [-2.168, 2.168, -5.366], [-10.84, 8.672, -3.833], [-2.168, 8.672, -3.833], [-6.504, 8.672, -3.833], [2.168, 4.336, -3.833], [-2.168, 4.336, -3.833], [-4.336, 8.672, -2.3], [0.0, 4.336, -2.3], [-4.336, 4.336, -2.3], [-8.672, 8.672, -2.3], [4.336, 4.336, -2.3], [-8.672, 6.504, -0.766], [0.0, 6.504, -0.766], [-4.336, 6.504, -0.766], [-8.672, 10.84, -0.766], [0.0, 2.168, -0.766], [-2.168, 6.504, 0.766], [2.168, 2.168, 0.766], [-2.168, 2.168, 0.766], [-6.504, 6.504, 0.766], [-6.504, 10.84, 0.766], [-2.168, 8.672, 2.3], [2.168, 4.336, 2.3], [-2.168, 4.336, 2.3], [-6.504, 8.672, 2.3], [-10.84, 8.672, 2.3], [0.0, 4.336, 3.833], [-8.672, 8.672, 3.833], [4.336, 4.336, 3.833], [-4.336, 4.336, 3.833], [-4.336, 8.672, 3.833], [0.0, 6.504, 5.366], [-8.672, 10.84, 5.366], [0.0, 2.168, 5.366], [-4.336, 6.504, 5.366], [-8.672, 6.504, 5.366], [2.23, 2.14, 6.898], [-6.522, 6.51, 6.965], [-6.51, 10.846, 6.919], [-2.232, 2.19, 6.892], [-2.148, 6.484, 6.894], [2.211, 4.344, 8.353], [-2.261, 4.359, 8.457], [-10.766, 8.657, 8.468], [-2.149, 8.617, 8.498], [-6.514, 8.702, 8.535], [0.008, 3.354, 9.466], [0.036, 0.83, 9.709], [-4.322, 8.334, 10.016], [-4.377, 4.741, 10.106], [-8.663, 8.493, 10.149], [-7.914, 6.136, 11.689], [-4.973, 6.728, 11.808], [-2.223, 2.286, 11.863], [-10.749, 10.893, 11.882], [-0.057, 4.491, 11.925], [4.32, 4.336, 11.996], [-2.056, 6.643, 12.412], [-6.759, 11.114, 12.504], [-8.811, 9.028, 12.612], [-4.124, 4.173, 12.626], [-4.312, 8.74, 13.912], [-6.473, 6.596, 13.96], [1.106, 3.335, 14.056], [-1.064, 1.178, 14.058], [-11.554, 9.495, 14.287], [-9.384, 11.677, 14.297], [-1.404, 3.664, 14.302], [0.777, 5.837, 14.317], [-8.986, 6.918, 14.32], [-3.982, 6.243, 14.334], [-6.809, 9.086, 14.369], [-6.14, 4.104, 14.387], [-1.604, 6.053, 15.202], [-9.178, 9.285, 15.208], [-3.774, 3.881, 15.212], [-7.012, 11.456, 15.23], [-7.573, 5.503, 15.52], [-5.383, 7.672, 15.527], [0.03, 2.246, 15.561], [2.201, 4.416, 15.562], [-5.269, 9.713, 16.457], [-3.347, 7.796, 16.458], [-7.435, 7.546, 16.461], [-5.518, 5.625, 16.462], [2.076, 2.37, 16.468], [0.15, 4.296, 16.47], [-0.091, 0.201, 16.47], [-2.02, 2.129, 16.472], [-2.062, 4.343, 16.484], [-10.886, 8.832, 16.484], [-8.722, 10.996, 16.484], [0.104, 6.508, 16.487], [-3.301, 5.58, 16.494], [-9.647, 7.592, 16.494], [-7.484, 9.759, 16.504], [-1.132, 7.745, 16.504], [2.198, 4.416, 17.371], [-7.562, 5.501, 17.354], [0.03, 2.248, 17.369], [-5.39, 7.671, 17.356], [-1.6, 6.045, 17.98], [-7.016, 11.463, 17.982], [-3.767, 3.877, 17.983], [-9.185, 9.294, 17.982], [-6.211, 4.151, 18.527], [-11.628, 9.57, 18.527], [-4.041, 6.319, 18.527], [-9.46, 11.737, 18.527], [0.844, 5.769, 18.529], [-8.909, 6.851, 18.526], [-1.323, 3.601, 18.528], [-6.74, 9.018, 18.527], [1.112, 3.334, 19.105], [-4.307, 8.753, 19.099], [-1.056, 1.166, 19.105], [-6.475, 6.584, 19.098], [-0.513, 7.128, 19.677], [-10.268, 8.212, 19.675], [-2.681, 4.96, 19.678], [-8.1, 10.38, 19.675], [-0.633, 5.078, 20.573], [-6.052, 10.499, 20.57], [-2.802, 2.91, 20.573], [-8.22, 8.331, 20.571], [1.586, 5.028, 20.576], [-8.167, 6.111, 20.569], [-0.581, 2.86, 20.575], [-5.999, 8.279, 20.57], [-6.947, 4.891, 20.572], [0.639, 1.64, 20.575], [-4.779, 7.058, 20.572], [2.807, 3.808, 20.574], [-2.561, 7.006, 20.575], [-7.982, 12.428, 20.57], [-4.729, 4.838, 20.575], [-10.15, 10.26, 20.57], [-0.511, 7.125, 21.469], [-10.268, 8.213, 21.464], [-2.679, 4.957, 21.469], [-8.101, 10.381, 21.464], [-4.306, 8.752, 22.04], [-1.057, 1.166, 22.048], [-6.474, 6.584, 22.04], [1.111, 3.334, 22.05], [-8.909, 6.853, 22.612], [-1.32, 3.597, 22.622], [-6.74, 9.022, 22.612], [0.846, 5.765, 22.623], [-6.206, 4.146, 22.619], [-11.63, 9.572, 22.617], [-4.036, 6.315, 22.619], [-9.464, 11.742, 22.616], [-1.595, 6.04, 23.165], [-7.016, 11.467, 23.155], [-3.764, 3.871, 23.166], [-9.185, 9.298, 23.155], [-7.556, 5.5, 23.776], [0.029, 2.248, 23.797], [-5.386, 7.67, 23.773], [2.195, 4.418, 23.798]]}, "structure_relaxed_in_r2scan": {"lattice_angstrom": [[4.336, 4.336, 0.0], [-13.008, 8.672, 0.0], [-5.336, 1.141, 39.613]], "species": ["B", "B", "B", "B", "B", "B", "B", "B", "V", "V", "V", "V", "V", "V", "V", "V", "B", "B", "B", "B", "V", "V", "V", "V", "V", "V", "V", "V", "V", "V", "V", "V", "V", "V", "V", "V", "Ga", "Ga", "Ga", "Sb", "Ga", "Sb", "Sb", "Sb", "Sb", "Sb", "Ga", "Ga", "Ga", "Ga", "Ga", "Sb", "Sb", "Sb", "Sb", "Sb", "Ga", "Ga", "Ga", "Ga", "Ga", "Sb", "Sb", "Sb", "Sb", "Sb", "Ga", "Ga", "Ga", "Ga", "Ga", "Sb", "Sb", "Sb", "Sb", "Sb", "Ga", "Ga", "Ga", "Ga", "Ga", "Sb", "Sb", "Sb", "Sb", "Sb", "Ga", "Ga", "Ga", "Ga", "Ga", "Sb", "Sb", "Sb", "Sb", "Sb", "Ga", "Ga", "Ga", "Ga", "Ga", "Sb", "Sb", "Sb", "Sb", "Sb", "Ga", "Ga", "Ga", "Ga", "Ga", "Sb", "Ga", "Sb", "Sb", "Sb", "Ga", "Sb", "Sb", "Ga", "Ga", "V", "V", "V", "V", "V", "V", "V", "V", "V", "V", "V", "V", "V", "V", "V", "V", "B", "B", "B", "B", "V", "V", "V", "V", "V", "V", "V", "V", "B", "B", "B", "B", "B", "B", "B", "B", "B", "B", "B", "B", "V", "V", "V", "V", "V", "V", "V", "V", "V", "V", "V", "V", "V", "V", "V", "V", "B", "B", "B", "B", "V", "V", "V", "V", "B", "B", "B", "B", "B", "B", "B", "B", "V", "V", "V", "V", "B", "B", "B", "B", "V", "V", "V", "V", "V", "V", "V", "V", "V", "V", "V", "V", "V", "V", "V", "V", "B", "B", "B", "B"], "cartesian_positions_angstrom": [[-7.722, 5.522, -15.014], [-9.732, 11.864, -14.996], [-5.546, 7.698, -14.999], [-2.149, 8.621, -14.998], [-4.31, 6.458, -14.988], [-11.902, 9.692, -14.981], [2.04, 4.432, -14.975], [-0.131, 2.262, -14.97], [-4.273, 4.244, -14.951], [-2.101, 6.409, -14.958], [-0.173, 4.474, -14.952], [-2.34, 2.309, -14.943], [-7.764, 7.744, -14.954], [-5.603, 9.908, -14.953], [-9.684, 9.644, -14.946], [-7.511, 11.818, -14.948], [-0.047, 6.536, -14.039], [-2.233, 4.355, -14.037], [-7.637, 9.767, -14.005], [-9.816, 7.618, -13.997], [-6.027, 6.0, -13.731], [1.58, 2.716, -13.698], [-3.849, 8.172, -13.699], [-0.592, 0.55, -13.688], [-8.398, 6.205, -12.897], [-9.046, 11.187, -12.876], [-6.204, 8.357, -12.854], [-1.47, 7.96, -12.842], [-11.239, 9.011, -12.827], [1.349, 5.093, -12.807], [-3.651, 5.814, -12.803], [-0.814, 2.934, -12.797], [-1.138, 5.435, -12.548], [-3.33, 3.309, -12.484], [-8.726, 8.709, -12.381], [-6.553, 10.829, -12.399], [-6.507, 6.355, -11.164], [-3.957, 8.67, -11.112], [3.969, 4.524, -11.087], [2.016, 2.42, -10.945], [-0.031, 4.377, -10.498], [-4.609, 4.63, -10.382], [-2.209, 2.098, -10.388], [-2.147, 6.576, -10.392], [-10.518, 8.006, -10.233], [-6.8, 9.045, -10.22], [-4.345, 8.656, -8.629], [-12.958, 8.692, -8.613], [-8.691, 8.655, -8.354], [-0.731, 4.284, -8.181], [-3.289, 4.344, -7.969], [0.007, 2.095, -6.904], [-8.651, 6.43, -6.954], [-8.702, 10.896, -6.968], [-0.003, 6.484, -6.869], [-4.336, 6.571, -6.909], [-6.504, 10.84, -5.366], [-2.168, 6.504, -5.366], [-6.504, 6.504, -5.366], [2.168, 2.168, -5.366], [-2.168, 2.168, -5.366], [-10.84, 8.672, -3.833], [-2.168, 8.672, -3.833], [-6.504, 8.672, -3.833], [2.168, 4.336, -3.833], [-2.168, 4.336, -3.833], [-4.336, 8.672, -2.3], [0.0, 4.336, -2.3], [-4.336, 4.336, -2.3], [-8.672, 8.672, -2.3], [4.336, 4.336, -2.3], [-8.672, 6.504, -0.766], [0.0, 6.504, -0.766], [-4.336, 6.504, -0.766], [-8.672, 10.84, -0.766], [0.0, 2.168, -0.766], [-2.168, 6.504, 0.766], [2.168, 2.168, 0.766], [-2.168, 2.168, 0.766], [-6.504, 6.504, 0.766], [-6.504, 10.84, 0.766], [-2.168, 8.672, 2.3], [2.168, 4.336, 2.3], [-2.168, 4.336, 2.3], [-6.504, 8.672, 2.3], [-10.84, 8.672, 2.3], [0.0, 4.336, 3.833], [-8.672, 8.672, 3.833], [4.336, 4.336, 3.833], [-4.336, 4.336, 3.833], [-4.336, 8.672, 3.833], [0.0, 6.504, 5.366], [-8.672, 10.84, 5.366], [0.0, 2.168, 5.366], [-4.336, 6.504, 5.366], [-8.672, 6.504, 5.366], [2.227, 2.156, 6.881], [-6.519, 6.515, 6.954], [-6.507, 10.848, 6.9], [-2.233, 2.183, 6.882], [-2.149, 6.5, 6.889], [2.202, 4.344, 8.369], [-2.258, 4.36, 8.44], [-10.755, 8.667, 8.438], [-2.145, 8.633, 8.506], [-6.513, 8.714, 8.52], [-0.012, 3.304, 9.427], [0.055, 0.763, 9.691], [-4.333, 8.336, 9.986], [-4.356, 4.674, 10.111], [-8.655, 8.563, 10.125], [-7.872, 6.077, 11.743], [-4.992, 6.811, 11.837], [-2.256, 2.288, 11.888], [-10.73, 10.887, 11.916], [-0.041, 4.475, 11.925], [4.334, 4.388, 12.008], [-2.071, 6.659, 12.419], [-6.748, 11.057, 12.486], [-8.778, 8.977, 12.584], [-4.156, 4.239, 12.619], [-4.323, 8.732, 13.912], [-6.462, 6.595, 13.983], [1.103, 3.329, 14.042], [-1.055, 1.176, 14.05], [-11.556, 9.498, 14.318], [-9.366, 11.681, 14.326], [-1.416, 3.671, 14.322], [0.764, 5.836, 14.346], [-8.965, 6.908, 14.344], [-3.998, 6.253, 14.37], [-6.792, 9.066, 14.392], [-6.147, 4.104, 14.414], [-1.604, 6.057, 15.22], [-9.167, 9.284, 15.206], [-3.782, 3.878, 15.22], [-7.001, 11.453, 15.228], [-7.572, 5.496, 15.538], [-5.379, 7.67, 15.551], [0.03, 2.248, 15.563], [2.198, 4.415, 15.56], [-5.261, 9.709, 16.479], [-3.351, 7.792, 16.484], [-7.429, 7.534, 16.481], [-5.517, 5.631, 16.492], [2.083, 2.365, 16.468], [0.146, 4.299, 16.473], [-0.084, 0.197, 16.471], [-2.023, 2.13, 16.472], [-2.067, 4.341, 16.497], [-10.878, 8.83, 16.494], [-8.716, 10.992, 16.495], [0.1, 6.509, 16.507], [-3.302, 5.579, 16.515], [-9.639, 7.589, 16.506], [-7.477, 9.753, 16.519], [-1.136, 7.746, 16.525], [2.198, 4.415, 17.361], [-7.56, 5.499, 17.367], [0.031, 2.249, 17.359], [-5.389, 7.67, 17.372], [-1.599, 6.041, 17.983], [-7.012, 11.462, 17.978], [-3.763, 3.872, 17.986], [-9.182, 9.293, 17.982], [-6.206, 4.147, 18.532], [-11.624, 9.569, 18.52], [-4.037, 6.314, 18.528], [-9.455, 11.734, 18.52], [0.844, 5.769, 18.524], [-8.91, 6.853, 18.524], [-1.324, 3.6, 18.524], [-6.74, 9.019, 18.53], [1.113, 3.332, 19.101], [-4.304, 8.75, 19.109], [-1.054, 1.166, 19.099], [-6.473, 6.582, 19.107], [-0.512, 7.126, 19.681], [-10.267, 8.212, 19.676], [-2.68, 4.956, 19.682], [-8.099, 10.378, 19.676], [-0.634, 5.076, 20.566], [-6.051, 10.5, 20.569], [-2.8, 2.91, 20.568], [-8.219, 8.331, 20.569], [1.589, 5.026, 20.568], [-8.166, 6.109, 20.568], [-0.579, 2.857, 20.566], [-5.997, 8.276, 20.57], [-6.948, 4.89, 20.571], [0.638, 1.639, 20.566], [-4.78, 7.058, 20.572], [2.806, 3.808, 20.563], [-2.558, 7.004, 20.574], [-7.98, 12.427, 20.562], [-4.728, 4.834, 20.576], [-10.148, 10.262, 20.561], [-0.511, 7.122, 21.459], [-10.267, 8.214, 21.453], [-2.679, 4.954, 21.461], [-8.101, 10.381, 21.454], [-4.303, 8.753, 22.034], [-1.055, 1.164, 22.031], [-6.473, 6.582, 22.035], [1.115, 3.333, 22.034], [-8.908, 6.854, 22.607], [-1.32, 3.598, 22.609], [-6.741, 9.023, 22.606], [0.846, 5.766, 22.617], [-6.206, 4.143, 22.615], [-11.626, 9.57, 22.608], [-4.035, 6.313, 22.615], [-9.461, 11.74, 22.602], [-1.595, 6.039, 23.155], [-7.016, 11.467, 23.15], [-3.761, 3.869, 23.162], [-9.185, 9.297, 23.145], [-7.558, 5.498, 23.775], [0.029, 2.249, 23.776], [-5.388, 7.668, 23.771], [2.198, 4.415, 23.778]]}}, {"contact_face": "(210)", "contact_strains_percent": [2.0, -3.8], "area_angstrom2": 112.8, "formula": "B48Ga53Sb50V87", "electron_barrier_eV": 0.42, "hole_barrier_eV": 0.12, "interface_energy_J_per_m2": 2.02, "rough_electron_barriers_at_the_semiconductors_upper_and_lower_faces_from_the_field_in_its_middle_eV": [0.16, 0.67], "k_mesh": [4, 2, 1], "largest_force_eV_per_angstrom": 0.095, "relaxation_settled": true, "thickest_mixed_layer_angstrom": 0.0, "contact_atoms": 135, "contact_atoms_over_3.6_angstrom_from_the_semiconductors": 88, "structure_from_the_learned_potential": {"lattice_angstrom": [[8.672, 0.0, 0.0], [0.0, 13.008, 0.0], [1.182, 0.746, 37.413]], "species": ["V", "V", "V", "V", "V", "V", "V", "V", "V", "V", "V", "V", "B", "B", "B", "B", "B", "B", "V", "V", "V", "B", "B", "B", "B", "B", "B", "V", "V", "V", "V", "V", "V", "V", "V", "V", "V", "V", "V", "V", "V", "V", "Ga", "Sb", "Sb", "Sb", "Sb", "Ga", "Sb", "Ga", "Sb", "Ga", "Ga", "Sb", "Ga", "Ga", "Ga", "Ga", "Ga", "Ga", "Sb", "Sb", "Sb", "Sb", "Sb", "Sb", "Ga", "Ga", "Ga", "Ga", "Ga", "Ga", "Sb", "Sb", "Sb", "Sb", "Sb", "Sb", "Ga", "Ga", "Ga", "Ga", "Ga", "Ga", "Sb", "Sb", "Sb", "Sb", "Sb", "Sb", "Ga", "Ga", "Ga", "Ga", "Ga", "Ga", "Sb", "Sb", "Sb", "Sb", "Sb", "Sb", "Ga", "Ga", "Ga", "Ga", "Ga", "Ga", "Sb", "Sb", "Sb", "Sb", "Sb", "Sb", "Ga", "Ga", "Ga", "Ga", "Ga", "Ga", "Sb", "Sb", "Sb", "Sb", "Sb", "Sb", "Ga", "Ga", "Ga", "Ga", "Sb", "Ga", "Sb", "Sb", "Sb", "Ga", "Ga", "Sb", "Ga", "Sb", "Sb", "Ga", "Ga", "Ga", "Ga", "V", "V", "V", "V", "V", "V", "V", "V", "V", "V", "V", "V", "V", "V", "V", "B", "B", "B", "B", "B", "B", "V", "V", "V", "B", "B", "B", "B", "B", "B", "V", "V", "V", "V", "V", "V", "V", "V", "V", "V", "V", "V", "V", "V", "V", "B", "B", "B", "B", "B", "B", "V", "V", "V", "B", "B", "B", "B", "B", "B", "V", "V", "V", "V", "V", "V", "V", "V", "V", "V", "V", "V", "V", "V", "V", "B", "B", "B", "B", "B", "B", "V", "V", "V", "B", "B", "B", "B", "B", "B", "V", "V", "V"], "cartesian_positions_angstrom": [[3.765, 8.864, -15.424], [6.658, 8.862, -15.424], [0.876, 8.867, -15.422], [8.099, 11.007, -15.278], [2.324, 11.01, -15.269], [5.212, 11.012, -15.267], [0.879, 0.148, -15.212], [6.652, 0.147, -15.204], [3.767, 0.149, -15.188], [6.659, 5.931, -14.854], [0.879, 5.93, -14.853], [3.768, 5.928, -14.852], [8.105, 4.262, -14.457], [5.209, 4.258, -14.445], [2.329, 4.262, -14.444], [2.32, 7.546, -14.316], [5.21, 7.547, -14.314], [8.109, 7.546, -14.307], [8.109, 1.914, -13.977], [5.214, 1.92, -13.934], [2.318, 1.914, -13.924], [5.208, 9.271, -13.821], [8.101, 9.28, -13.783], [2.326, 9.275, -13.782], [8.109, 12.582, -13.679], [2.319, 12.585, -13.639], [5.205, 12.581, -13.609], [0.872, 10.907, -13.2], [6.645, 10.887, -13.156], [3.779, 10.877, -13.155], [0.878, 3.773, -12.937], [6.664, 3.78, -12.924], [3.764, 3.76, -12.886], [6.657, 7.993, -12.76], [3.757, 7.96, -12.747], [0.887, 7.984, -12.745], [5.235, 5.85, -12.708], [2.316, 5.857, -12.669], [8.098, 5.829, -12.656], [6.703, 0.586, -12.385], [3.736, 0.602, -12.329], [0.854, 0.544, -12.332], [8.12, 2.419, -11.315], [5.153, 9.336, -10.918], [5.329, 2.398, -10.932], [2.223, 2.401, -10.845], [2.37, 11.64, -10.832], [5.19, 12.067, -10.876], [8.056, 11.783, -10.797], [3.801, 5.355, -10.611], [8.069, 7.767, -10.483], [0.961, 5.044, -10.509], [6.604, 5.207, -10.47], [2.35, 7.761, -10.357], [8.228, 4.43, -8.496], [4.835, 4.445, -8.497], [5.163, 12.915, -8.397], [7.68, 12.924, -8.225], [5.231, 8.756, -8.138], [7.699, 8.63, -7.959], [4.392, 2.169, -7.045], [4.379, 6.547, -6.901], [4.339, 10.888, -6.887], [-0.055, 2.176, -7.043], [-0.029, 6.456, -6.824], [-0.004, 10.842, -6.895], [6.504, 10.84, -5.366], [6.504, 2.168, -5.366], [6.504, 6.504, -5.366], [2.168, 10.84, -5.366], [2.168, 2.168, -5.366], [2.168, 6.504, -5.366], [6.504, 13.008, -3.833], [6.504, 4.336, -3.833], [6.504, 8.672, -3.833], [2.168, 13.008, -3.833], [2.168, 4.336, -3.833], [2.168, 8.672, -3.833], [0.0, 8.672, -2.3], [0.0, 0.0, -2.3], [0.0, 4.336, -2.3], [4.336, 8.672, -2.3], [4.336, 0.0, -2.3], [4.336, 4.336, -2.3], [0.0, 10.84, -0.766], [0.0, 2.168, -0.766], [0.0, 6.504, -0.766], [4.336, 10.84, -0.766], [4.336, 2.168, -0.766], [4.336, 6.504, -0.766], [2.168, 6.504, 0.766], [2.168, 10.84, 0.766], [2.168, 2.168, 0.766], [6.504, 6.504, 0.766], [6.504, 10.84, 0.766], [6.504, 2.168, 0.766], [2.168, 8.672, 2.3], [2.168, 13.008, 2.3], [2.168, 4.336, 2.3], [6.504, 8.672, 2.3], [6.504, 13.008, 2.3], [6.504, 4.336, 2.3], [4.336, 4.336, 3.833], [4.336, 8.672, 3.833], [4.336, 0.0, 3.833], [0.0, 4.336, 3.833], [0.0, 8.672, 3.833], [0.0, 0.0, 3.833], [4.336, 6.504, 5.366], [4.336, 10.84, 5.366], [4.336, 2.168, 5.366], [0.0, 6.504, 5.366], [0.0, 10.84, 5.366], [0.0, 2.168, 5.366], [6.51, 2.134, 6.954], [6.509, 6.515, 6.92], [6.504, 10.748, 6.93], [2.161, 2.16, 6.88], [2.161, 6.553, 6.828], [2.177, 10.846, 6.9], [2.22, 4.4, 8.36], [2.148, 8.649, 8.414], [2.206, 0.026, 8.443], [6.437, 12.922, 8.466], [6.452, 4.369, 8.537], [6.527, 8.601, 8.586], [4.258, 7.793, 9.77], [8.652, 12.934, 9.841], [4.256, 5.292, 9.837], [0.088, 8.005, 9.987], [0.088, 5.24, 10.066], [4.311, 0.025, 10.109], [7.274, 2.379, 12.046], [2.191, 1.856, 12.124], [3.424, 11.308, 12.179], [0.264, 12.844, 12.206], [4.89, 1.031, 12.309], [3.574, 8.311, 12.38], [0.488, 8.102, 12.478], [3.572, 4.761, 12.482], [6.475, 10.803, 12.495], [0.595, 4.745, 12.85], [6.46, 4.89, 12.913], [6.46, 8.156, 12.923], [0.655, 10.524, 13.132], [2.086, 6.599, 13.978], [4.918, 6.545, 14.07], [7.909, 6.526, 14.102], [0.55, 1.408, 14.31], [2.064, 12.278, 14.366], [6.369, 1.297, 14.389], [4.932, 12.164, 14.404], [3.505, 1.318, 14.422], [7.811, 12.218, 14.452], [4.953, 3.379, 14.538], [2.081, 3.426, 14.546], [7.827, 3.454, 14.619], [2.089, 9.238, 14.858], [4.939, 9.294, 14.868], [7.843, 9.284, 14.892], [6.396, 7.602, 15.294], [0.639, 7.592, 15.336], [3.51, 7.57, 15.352], [0.63, 10.926, 15.424], [3.485, 10.907, 15.463], [6.383, 10.904, 15.513], [3.515, 5.244, 15.638], [0.638, 5.256, 15.637], [6.389, 5.25, 15.66], [0.616, 12.655, 15.964], [3.499, 12.627, 15.987], [6.374, 12.627, 16.003], [0.618, 2.924, 16.117], [3.513, 2.924, 16.121], [6.381, 2.912, 16.13], [2.057, 1.261, 16.526], [7.837, 1.256, 16.533], [4.945, 1.242, 16.545], [7.846, 7.029, 16.885], [4.956, 7.019, 16.889], [2.065, 7.017, 16.897], [0.621, 9.179, 16.944], [6.393, 9.168, 16.956], [3.505, 9.171, 16.958], [2.052, 11.322, 17.086], [7.844, 11.323, 17.09], [4.939, 11.316, 17.105], [7.838, 4.048, 17.435], [4.95, 4.049, 17.439], [2.062, 4.054, 17.425], [6.39, 2.37, 17.843], [3.503, 2.373, 17.839], [0.614, 2.375, 17.834], [6.4, 5.692, 17.962], [3.508, 5.69, 17.962], [0.613, 5.691, 17.956], [6.393, 0.063, 18.288], [3.497, 0.065, 18.283], [0.613, 0.067, 18.274], [6.398, 7.423, 18.536], [3.508, 7.421, 18.537], [0.616, 7.424, 18.534], [6.394, 10.751, 18.702], [3.499, 10.75, 18.702], [0.614, 10.753, 18.699], [7.842, 9.067, 19.072], [4.949, 9.065, 19.074], [2.059, 9.064, 19.072], [7.838, 1.83, 19.463], [4.947, 1.829, 19.47], [2.058, 1.83, 19.463], [6.393, 3.959, 19.551], [3.506, 3.96, 19.549], [0.615, 3.961, 19.545], [7.842, 6.092, 19.63], [4.952, 6.091, 19.632], [2.061, 6.091, 19.632], [7.839, 11.869, 20.015], [4.947, 11.867, 20.02], [2.058, 11.871, 20.012], [6.396, 10.183, 20.388], [3.501, 10.184, 20.389], [0.615, 10.183, 20.386], [6.39, 0.499, 20.564], [3.506, 0.5, 20.562], [0.611, 0.499, 20.556], [6.396, 7.86, 20.808], [3.504, 7.86, 20.809], [0.616, 7.861, 20.81], [6.393, 2.229, 21.144], [3.506, 2.23, 21.143], [0.612, 2.229, 21.132], [6.394, 5.551, 21.256], [3.507, 5.549, 21.256], [0.616, 5.551, 21.251], [7.839, 3.873, 21.659], [4.95, 3.87, 21.672], [2.062, 3.871, 21.661]]}, "structure_relaxed_in_r2scan": {"lattice_angstrom": [[8.672, 0.0, 0.0], [0.0, 13.008, 0.0], [1.191, 0.743, 37.397]], "species": ["V", "V", "V", "V", "V", "V", "V", "V", "V", "V", "V", "V", "B", "B", "B", "B", "B", "B", "V", "V", "V", "B", "B", "B", "B", "B", "B", "V", "V", "V", "V", "V", "V", "V", "V", "V", "V", "V", "V", "V", "V", "V", "Ga", "Sb", "Sb", "Sb", "Sb", "Ga", "Sb", "Ga", "Sb", "Ga", "Ga", "Sb", "Ga", "Ga", "Ga", "Ga", "Ga", "Ga", "Sb", "Sb", "Sb", "Sb", "Sb", "Sb", "Ga", "Ga", "Ga", "Ga", "Ga", "Ga", "Sb", "Sb", "Sb", "Sb", "Sb", "Sb", "Ga", "Ga", "Ga", "Ga", "Ga", "Ga", "Sb", "Sb", "Sb", "Sb", "Sb", "Sb", "Ga", "Ga", "Ga", "Ga", "Ga", "Ga", "Sb", "Sb", "Sb", "Sb", "Sb", "Sb", "Ga", "Ga", "Ga", "Ga", "Ga", "Ga", "Sb", "Sb", "Sb", "Sb", "Sb", "Sb", "Ga", "Ga", "Ga", "Ga", "Ga", "Ga", "Sb", "Sb", "Sb", "Sb", "Sb", "Sb", "Ga", "Ga", "Ga", "Ga", "Sb", "Ga", "Sb", "Sb", "Sb", "Ga", "Ga", "Sb", "Ga", "Sb", "Sb", "Ga", "Ga", "Ga", "Ga", "V", "V", "V", "V", "V", "V", "V", "V", "V", "V", "V", "V", "V", "V", "V", "B", "B", "B", "B", "B", "B", "V", "V", "V", "B", "B", "B", "B", "B", "B", "V", "V", "V", "V", "V", "V", "V", "V", "V", "V", "V", "V", "V", "V", "V", "B", "B", "B", "B", "B", "B", "V", "V", "V", "B", "B", "B", "B", "B", "B", "V", "V", "V", "V", "V", "V", "V", "V", "V", "V", "V", "V", "V", "V", "V", "B", "B", "B", "B", "B", "B", "V", "V", "V", "B", "B", "B", "B", "B", "B", "V", "V", "V"], "cartesian_positions_angstrom": [[3.758, 8.877, -15.426], [6.649, 8.876, -15.427], [0.866, 8.882, -15.428], [8.088, 11.02, -15.276], [2.31, 11.025, -15.264], [5.203, 11.031, -15.271], [0.87, 0.162, -15.208], [6.638, 0.164, -15.201], [3.758, 0.164, -15.179], [6.648, 5.947, -14.851], [0.87, 5.943, -14.851], [3.758, 5.946, -14.851], [8.094, 4.275, -14.458], [5.194, 4.273, -14.447], [2.323, 4.273, -14.447], [2.307, 7.559, -14.322], [5.203, 7.571, -14.311], [8.104, 7.559, -14.304], [8.093, 1.927, -13.982], [5.205, 1.925, -13.925], [2.306, 1.923, -13.896], [5.202, 9.291, -13.835], [8.092, 9.279, -13.787], [2.311, 9.278, -13.786], [8.097, 12.603, -13.682], [2.305, 12.597, -13.624], [5.198, 12.599, -13.611], [0.849, 10.915, -13.233], [6.631, 10.906, -13.153], [3.774, 10.884, -13.172], [0.877, 3.812, -12.936], [6.645, 3.82, -12.927], [3.751, 3.769, -12.88], [6.647, 8.027, -12.755], [3.747, 7.985, -12.746], [0.885, 7.968, -12.742], [5.235, 5.875, -12.7], [2.315, 5.861, -12.685], [8.073, 5.835, -12.651], [6.693, 0.563, -12.359], [3.728, 0.62, -12.302], [0.838, 0.541, -12.312], [8.103, 2.433, -11.355], [5.173, 9.302, -10.874], [5.331, 2.418, -10.977], [2.184, 2.416, -10.871], [2.348, 11.586, -10.924], [5.148, 12.018, -10.866], [8.024, 11.685, -10.834], [3.784, 5.328, -10.598], [8.06, 7.721, -10.495], [0.943, 5.089, -10.528], [6.574, 5.113, -10.431], [2.397, 7.74, -10.378], [8.287, 4.426, -8.494], [4.745, 4.427, -8.472], [5.157, 12.892, -8.453], [7.686, 12.927, -8.255], [5.228, 8.771, -8.144], [7.693, 8.623, -7.947], [4.377, 2.138, -7.046], [4.373, 6.55, -6.908], [4.345, 10.899, -6.875], [-0.032, 2.167, -7.033], [-0.022, 6.452, -6.824], [0.014, 10.844, -6.913], [6.504, 10.84, -5.366], [6.504, 2.168, -5.366], [6.504, 6.504, -5.366], [2.168, 10.84, -5.366], [2.168, 2.168, -5.366], [2.168, 6.504, -5.366], [6.504, 13.008, -3.833], [6.504, 4.336, -3.833], [6.504, 8.672, -3.833], [2.168, 13.008, -3.833], [2.168, 4.336, -3.833], [2.168, 8.672, -3.833], [0.0, 8.672, -2.3], [0.0, 0.0, -2.3], [0.0, 4.336, -2.3], [4.336, 8.672, -2.3], [4.336, 0.0, -2.3], [4.336, 4.336, -2.3], [0.0, 10.84, -0.766], [0.0, 2.168, -0.766], [0.0, 6.504, -0.766], [4.336, 10.84, -0.766], [4.336, 2.168, -0.766], [4.336, 6.504, -0.766], [2.168, 6.504, 0.766], [2.168, 10.84, 0.766], [2.168, 2.168, 0.766], [6.504, 6.504, 0.766], [6.504, 10.84, 0.766], [6.504, 2.168, 0.766], [2.168, 8.672, 2.3], [2.168, 13.008, 2.3], [2.168, 4.336, 2.3], [6.504, 8.672, 2.3], [6.504, 13.008, 2.3], [6.504, 4.336, 2.3], [4.336, 4.336, 3.833], [4.336, 8.672, 3.833], [4.336, 0.0, 3.833], [0.0, 4.336, 3.833], [0.0, 8.672, 3.833], [0.0, 0.0, 3.833], [4.336, 6.504, 5.366], [4.336, 10.84, 5.366], [4.336, 2.168, 5.366], [0.0, 6.504, 5.366], [0.0, 10.84, 5.366], [0.0, 2.168, 5.366], [6.513, 2.161, 6.955], [6.506, 6.522, 6.93], [6.506, 10.722, 6.928], [2.161, 2.141, 6.886], [2.163, 6.551, 6.819], [2.177, 10.828, 6.897], [2.231, 4.395, 8.345], [2.156, 8.638, 8.422], [2.241, -0.003, 8.45], [6.471, 12.924, 8.428], [6.432, 4.384, 8.564], [6.527, 8.601, 8.612], [4.255, 7.776, 9.797], [8.679, 12.854, 9.849], [4.219, 5.272, 9.897], [0.104, 8.025, 10.011], [0.115, 5.211, 10.052], [4.376, 0.008, 10.091], [7.235, 2.384, 12.078], [2.201, 1.813, 12.143], [3.404, 11.287, 12.22], [0.224, 12.885, 12.229], [4.886, 0.958, 12.324], [3.538, 8.327, 12.391], [0.484, 8.164, 12.477], [3.569, 4.759, 12.512], [6.473, 10.796, 12.516], [0.57, 4.823, 12.78], [6.456, 4.902, 12.949], [6.453, 8.175, 12.929], [0.639, 10.543, 13.121], [2.079, 6.605, 13.991], [4.91, 6.56, 14.059], [7.92, 6.569, 14.084], [0.535, 1.404, 14.314], [2.068, 12.287, 14.352], [6.381, 1.285, 14.392], [4.937, 12.152, 14.413], [3.503, 1.33, 14.436], [7.789, 12.212, 14.46], [4.946, 3.383, 14.543], [2.072, 3.445, 14.519], [7.841, 3.434, 14.598], [2.091, 9.233, 14.849], [4.934, 9.289, 14.873], [7.823, 9.285, 14.903], [6.395, 7.599, 15.304], [0.637, 7.603, 15.347], [3.506, 7.569, 15.351], [0.633, 10.927, 15.416], [3.482, 10.911, 15.458], [6.37, 10.904, 15.523], [3.512, 5.242, 15.626], [0.634, 5.261, 15.643], [6.389, 5.255, 15.651], [0.618, 12.652, 15.958], [3.493, 12.622, 15.986], [6.369, 12.629, 16.009], [0.621, 2.925, 16.114], [3.501, 2.928, 16.113], [6.381, 2.915, 16.122], [2.052, 1.258, 16.523], [7.836, 1.252, 16.528], [4.94, 1.239, 16.549], [7.845, 7.023, 16.885], [4.954, 7.016, 16.885], [2.062, 7.018, 16.895], [0.621, 9.18, 16.934], [6.391, 9.163, 16.948], [3.501, 9.171, 16.948], [2.053, 11.322, 17.078], [7.841, 11.322, 17.084], [4.936, 11.317, 17.102], [7.838, 4.054, 17.412], [4.95, 4.048, 17.421], [2.059, 4.061, 17.411], [6.392, 2.373, 17.837], [3.496, 2.375, 17.832], [0.613, 2.376, 17.83], [6.396, 5.693, 17.953], [3.507, 5.69, 17.947], [0.614, 5.694, 17.953], [6.392, 0.066, 18.282], [3.494, 0.069, 18.276], [0.611, 0.069, 18.26], [6.395, 7.425, 18.535], [3.506, 7.425, 18.533], [0.614, 7.431, 18.532], [6.392, 10.754, 18.694], [3.498, 10.753, 18.693], [0.612, 10.754, 18.688], [7.84, 9.074, 19.067], [4.946, 9.072, 19.064], [2.059, 9.072, 19.068], [7.836, 1.837, 19.459], [4.946, 1.838, 19.464], [2.057, 1.838, 19.457], [6.393, 3.964, 19.542], [3.503, 3.963, 19.541], [0.613, 3.965, 19.538], [7.84, 6.096, 19.62], [4.95, 6.092, 19.618], [2.06, 6.093, 19.621], [7.837, 11.87, 20.001], [4.947, 11.87, 20.01], [2.057, 11.871, 19.998], [6.393, 10.188, 20.375], [3.502, 10.188, 20.376], [0.613, 10.188, 20.373], [6.387, 0.505, 20.555], [3.506, 0.506, 20.551], [0.611, 0.503, 20.543], [6.393, 7.867, 20.8], [3.505, 7.863, 20.799], [0.616, 7.866, 20.802], [6.388, 2.239, 21.142], [3.506, 2.239, 21.148], [0.611, 2.236, 21.129], [6.39, 5.56, 21.245], [3.509, 5.557, 21.246], [0.615, 5.559, 21.238], [7.835, 3.882, 21.658], [4.95, 3.877, 21.674], [2.06, 3.878, 21.663]]}}], "notes_on_the_results": {"notes": ["at electron barriers under 0.20 eV the Fermi level is inside r²SCAN's own conduction band, whose electrons may hold the barrier up", "at hole barriers under −0.07 eV the Fermi level is inside r²SCAN's own valence band, whose holes may hold the barrier up", "the search could add or remove atoms at the chemical potentials given, as if from a reservoir, and the interface energy includes what that gained; had the two crystals been their only source, with pure elements left over, the same cells would give 2.73 J/m², or less if those elements reacted in turn", "the calculated gap is 0.2 to 0.4 eV narrower than the measured one"]}, "run_times": ["structure search with the learned potential PET-MAD, 3 runs (157 to 238 atoms): 1,444 to 1,915 s each on 16 vCPUs (AMD EPYC).", "r²SCAN relaxation in our DFT code (157 atoms): 354 s on 16 vCPUs (AMD EPYC).", "r²SCAN single point in our DFT code (157 atoms): 586 s on 16 vCPUs (AMD EPYC).", "r²SCAN relaxation in our DFT code, 2 runs (221 to 238 atoms): 134 to 570 s each on 60 vCPUs (AMD EPYC, Intel Xeon).", "r²SCAN single point in our DFT code, 2 runs (221 to 238 atoms): 128 to 194 s each on 60 vCPUs (AMD EPYC)."]}